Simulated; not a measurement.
{"formula": "Ta2NbRu3", "space_group": "P4/mmm", "property": "relaxed structure and formation energy", "method": {"name": "r²SCAN", "program": "dft", "known_error": "On alloys and other crystals with few anions or none in our tests, it missed measured formation enthalpies by 0.05 eV per atom and volumes by 1.5% on average. Its competing phases and elements may have used any of our builds. Put on one zero, their energies agreed within 0.13 meV per atom in nine of ten, but about one magnetic run in fifty ended in another state."}, "notes": ["A learned potential took the relaxation's first steps, and DFT finished it. No distortion of lower symmetry was looked for, except any that an order of spins or orbitals brings, so the crystal may be unstable against one.", "The values with spin–orbit coupling rest on a further run, with no atom moved. All the others leave it out.", "The hull is built from a list of measured and predicted phases of these elements, in the same method. Most of those were relaxed by a learned potential and then loosely by DFT, which in a few left the potential's cell as it was.", "In our tests the cohesive energies of 22 transition metals missed by 0.4 eV per atom on average, and a compound carries its elements' errors in proportion.", "The states at the Fermi level are averaged over about 0.1 eV.", "A label such as Ru1 counts that element's sites, in the structure's order.", "The formation energy is relative to bcc Ta, bcc Nb and hcp Ru."], "values": {"formation_energy_eV_per_atom": -0.345, "energy_above_hull_meV_per_atom": 46, "cohesive_energy_eV_per_atom": 7.22, "band_gap_eV": 0.0, "states_at_fermi_level_per_eV_per_atom": 0.57, "unenhanced_sommerfeld_coefficient_mJ_per_K2_per_mol_of_atoms": 1.34, "density_g_per_cm3": 13.19, "volume_Å3_per_atom": 15.9, "magnetic_order": "none", "formation_energy_with_spin_orbit_eV_per_atom": -0.353, "band_gap_with_spin_orbit_eV": 0.0, "states_at_fermi_level_with_spin_orbit_per_eV_per_atom": 0.56, "dimensions_of_bonding": 3, "is_polar": false, "nearest_neighbours_Å": {"Ta–Ru": 2.63, "Nb–Ru": 2.89}, "neighbours": {"Ta": "8 Ru (4 at 2.63 and 4 at 2.74 Å), 5 Ta (4 at 3.06 and 1 at 3.36 Å) and 1 Nb at 3.41 Å", "Nb": "8 Ru at 2.89 Å, 4 Nb at 3.06 Å and 2 Ta at 3.41 Å", "Ru1": "8 Ta at 2.74 Å and 6 Ru (4 at 3.06 and 2 at 3.17 Å)", "Ru2": "4 Ta at 2.63 Å, 4 Nb at 2.89 Å and 5 Ru (4 at 3.06 and 1 at 3.17 Å)"}, "lowest_mixture_of_other_formulas": [{"formula": "TaRu", "space_group": "P2/m", "share_of_atoms": 0.6, "formation_energy_eV_per_atom": -0.429, "structure_is_from": "our own calculations"}, {"formula": "TaNb5Ru6", "space_group": "Immm", "share_of_atoms": 0.4, "formation_energy_eV_per_atom": -0.335, "structure_is_by_analogy": true}], "energy_above_that_mixture_meV_per_atom": 46}, "structure": {"cell": {"a": 3.063, "c": 10.171}, "sites": [["Ta", "2g", 0, 0, 0.3349], ["Nb", "1a", 0, 0, 0], ["Ru", "1d", 0.5, 0.5, 0.5], ["Ru", "2h", 0.5, 0.5, 0.1885]], "relaxed_in": "r²SCAN", "before_relaxation": {"source": "a calculated one from the Alexandria database", "space_group": "P4/mmm", "cell": {"a": 3.068, "c": 10.284}, "sites": [["Ta", "2g", 0, 0, 0.3342], ["Nb", "1a", 0, 0, 0], ["Ru", "1d", 0.5, 0.5, 0.5], ["Ru", "2h", 0.5, 0.5, 0.1836]]}}, "notes_on_the_results": {"notes": ["Another structure of this formula, one from OQMD in space group Pmma, lies 2 meV per atom above the crystal, which counts as a tie, and has nearly the same volume.", "No lower state came from starting with parallel or opposed spins. The first, coarse run had moments, which died in the relaxation."]}, "run_times": {"relaxation_and_ground_state": ["The learned potential PET-MAD, first guess at the structure, which DFT may not use (6 atoms): 12 s on 4 vCPUs (Intel Xeon).", "r²SCAN single point, 12 runs: from 7 s (6 atoms, 384 k-points, light settings) to 26 s (12 atoms, 192 k-points, spin-polarised, light settings) on 4 vCPUs (Intel Xeon), summing to 3.3 min.", "r²SCAN relaxation, 3 runs (6 atoms): from 5 s (972 k-points, 4 steps) to 11 s (392 k-points, spin-polarised, 6 steps) on 16 vCPUs, summing to 22 s.", "r²SCAN single point with band energies (6 atoms, 486 k-points, bands at 234 k-points): 26 s on 4 vCPUs (Intel Xeon).", "r²SCAN single point with density of states (6 atoms, 200 k-points, 1,600-point k-mesh for the density of states): 18 s on 4 vCPUs (Intel Xeon).", "r²SCAN+SOC single point with density of states (6 atoms, 200 k-points, 1,600-point k-mesh for the density of states): 15 s on 16 vCPUs (Intel Xeon).", "Together these used 27 vCPU-minutes."]}}